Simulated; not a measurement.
{"formula": "Sr3Pd3Ga2", "space_group": "Cmcm", "property": "Bader charges", "method": {"name": "r²SCAN, with Bader's analysis of the density", "program": "our DFT code", "known_error": "In our tests on over 100 crystals, our DFT code's and VASP's mean charges of an element differed by 0.01 e in the median, and by about 0.3 e at most, in perchlorates, where our DFT code's match a calculation with all the electrons."}, "notes": ["Sites are numbered by element in the order of the structure's list, and are given only where an element's atoms differ by 0.05 e or more.", "A Bader charge is not an oxidation state: in a salt it's usually smaller, and in an alloy it also counts how the atoms share the space.", "Our own script averages the atoms' charges, and gives any maximum of the density on a bond between two like atoms of a non-metal or metalloid to those atoms.", "Electrons between the atoms, as in an electride, count as an atom's unless the density has a maximum there."], "caution": "The crystal's structure or ground state is in some doubt; see the notes after the results.", "values": {"mean_charges_e": {"Sr": 1.31, "Pd": -1.23, "Ga": -0.11}, "charges_of_unlike_sites_e": {"Pd1": -1.5, "Pd2": -1.1}, "mean_basin_volumes_Å3": {"Sr": 20.5, "Pd": 29.9, "Ga": 20.7}}, "structure": {"cell": {"a": 4.456, "b": 11.471, "c": 15.093}, "sites": [["Sr", "4c", 0, 0.1298, 0.25], ["Sr", "8f", 0, 0.4169, 0.1079], ["Pd", "4c", 0, 0.8095, 0.25], ["Pd", "8f", 0, 0.1274, 0.0374], ["Ga", "8f", 0, 0.2879, 0.5911]], "relaxed_in": "r²SCAN", "starting_structure": "a calculated one from the Alexandria database"}, "ground_state": {"method": "r²SCAN", "program": "our DFT code", "energy_above_hull_meV_per_atom": 44, "magnetic_order": "none"}, "notes_on_the_results": {"notes": ["The remaining notes are on the crystal's structure and ground state.", "The crystal lies 44 meV per atom above another structure of this formula, one from Alexandria in space group Pnma."]}, "run_times": {"this_property": ["Our DFT code, r²SCAN single point with Bader charges (16 atoms, 288 k-points): 25 s on 16 vCPUs (Intel Xeon)."]}}